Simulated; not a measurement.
{"formula": "LaNiRhSbP", "space_group": "P4/nmm", "property": "Mössbauer parameters", "of": {"nucleus": "121Sb"}, "method": {"name": "r²SCAN", "program": "dft", "known_error": "In our tests its isomer shifts missed 16 measured ones by 0.5 mm/s on average, and its quadrupole couplings missed 83 measured ones of various elements, three of them Sb's, by 10% in the median."}, "notes": ["The parameters are for atoms at rest. Velocities are for the γ ray of 37.13 keV. The coupling is eQVzz, for the ground level's tabulated quadrupole moment Q of −543 mb (Stone, IAEA, INDC(NDS)-0833, 2021).", "The isomer shift is against InSb, from the density at the nucleus by a straight line that is fitted to the measured shifts of 16 sites. In our tests that line put InSb itself at +0.47 mm/s, and not at zero. How well it ranks similar crystals hasn't been tested.", "Spin–orbit coupling is left out, which can move the gradients at and beside Sb. In our tests it moved some heavy elements' by next to nothing, and Bi's in Bi₂Se₃ by over half."], "structure": {"origin_choice": 2, "cell": {"a": 4.322, "c": 9.932}, "sites": [["La", "2c", 0.25, 0.25, 0.2776], ["Ni", "2c", 0.25, 0.25, 0.5879], ["Rh", "2a", 0.75, 0.25, 0], ["Sb", "2c", 0.25, 0.25, 0.8507], ["P", "2b", 0.75, 0.25, 0.5]], "relaxed_in": "r²SCAN", "starting_structure": "a calculated one from the Open Quantum Materials Database"}, "values": {"sites": {"Sb": {"isomer_shift_mm_per_s": 1.98, "quadrupole_coupling_mm_per_s": null}}}, "ground_state": {"method": "r²SCAN", "program": "dft", "energy_above_hull_meV_per_atom": 40, "magnetic_order": "none"}, "notes_on_the_results": {"notes": ["At Sb the calculation gives a quadrupole coupling eQVzz of −0.01 mm/s, from Vzz = +0.021 along c (towards a neighbouring Ni) and η = 0 (a coarser mesh of k-points changes it by 0.02 mm/s), with Vzz in 10²¹ V/m². The mesh changes the quadrupole coupling by more than its size, so it isn't given as a value.", "By Löwdin's projections, Sb's valence shell holds 1.49 s and 3.49 p electrons, of which the p orbital along the axis of Vzz holds 1.18 electrons, and the two across it 1.15 each on average. These counts move charge from anions to cations, so they compare only between sites with like neighbours, and to about 0.03 electron. In our tests an imbalance of under 0.2 electron followed the gradient poorly. In a few test crystals an s electron was worth about −19 mm/s of shift, and a p electron +1."]}, "run_times": {"this_property": ["r²SCAN single point with electric field gradients (10 atoms, 2,250 k-points): 15 s on 16 vCPUs (AMD EPYC).", "r²SCAN single point with electric field gradients (10 atoms, 1,024 k-points): 48 s on 4 vCPUs (Intel Xeon).", "r²SCAN single point (10 atoms, 486 k-points): 53 s on 4 vCPUs (Intel Xeon).", "Together these used 11 vCPU-minutes."]}}